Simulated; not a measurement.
{"formula": "GeSe2", "space_group": "I-42d", "property": "a dopant's or impurity's charge states, levels and formation energy", "of": {"defect": "interstitial Mo"}, "series": ["Guests between the atoms in GeSe2 (I-42d)", "Mo between the atoms in different crystals"], "results": {"r²SCAN+rVV10": {"method": {"name": "r²SCAN+rVV10 supercell at one k-point, searched from several starting structures in PBEsol, corrected for its size, and set against HSE06's band edges, with the energies of the states that are stable or nearly so from a larger supercell of 96 atoms", "program": "VASP 6.6.1 for the supercells and the alignment of the band edges, and our DFT code for the host's permittivities, gap in HSE06 and competing phases, with our own scripts for the search, the relaxations and the size correction", "known_error": "As it's run here, against 10 measured levels of interstitials (all in Si or Ge), this method was 0.08 eV off on average, or 7% of the gap (18% at worst), where guessing mid-gap is 27% off. Any that it didn't find in the gap (2) count as at its edge. That passed our mark. As it's run here, against 33 measured levels of 4d and 5d metals on a site (21 in Si or Ge), this method was 0.18 eV off on average, or 14% of the gap (35% at worst), and mostly too high, where guessing mid-gap is 26% off. Any that it didn't find in the gap (5) count as at its edge. That passed our mark. The tests of the method as it's run here weren't blind: the calculation, and our rules for which values count, were refined after results on those cases had been seen, though nothing was fitted to them. Formation energies were checked only for 8 interstitial 3d metals in Si, and were 0.43 eV (16%) from measured ones on average, and mostly too low.", "formation_energies": "They are VASP's, all lowered by 0.03 eV, which is our DFT code's difference from it on single points at a charge of +1, each with its own elements. That is because VASP's PAW files here are lighter."}, "values": {"host_band_gap_in_HSE06_eV": 2.38, "stable_charges": [3, 2, 1, 0, -2, -3], "transition_levels": [{"charges": "+3/+2", "above_valence_band_eV": 0.41, "below_conduction_band_eV": 1.97}, {"charges": "+2/+1", "above_valence_band_eV": 1.02, "below_conduction_band_eV": 1.35}, {"charges": "+1/0", "above_valence_band_eV": 1.34, "below_conduction_band_eV": 1.04}, {"charges": "0/-2", "above_valence_band_eV": 1.73, "below_conduction_band_eV": 0.65}, {"charges": "-2/-3", "above_valence_band_eV": 1.95, "below_conduction_band_eV": 0.43}], "formation_energy_with_fermi_level_at_valence_band_top_eV": {"+3": 0.69, "+2": 1.09, "+1": 2.12, "0": 3.45, "-1": 5.39, "-2": 6.91, "-3": 8.86, "-4": 11.29}, "formation_energy_with_fermi_level_in_mid_gap_eV": 3.3, "growth_for_these_energies": {"favours_the_defect": "most", "chemical_potentials_from_elements_at_0_K_eV": {"Mo": -1.42}, "in_equilibrium_with": ["solid GeSe from Alexandria", "solid MoSe₂ from the Materials Project"]}, "unpaired_electrons": {"+3": 3, "+2": 2, "+1": 1, "0": 0, "-2": null, "-3": null}, "capture_of_a_carrier": {"charge_before": 0, "captures": "hole", "zero_phonon_line_eV": 1.34, "relaxation_energy_eV": 0.22, "mean_phonon_energy_meV": 18, "huang_rhys_factor": 11.9, "classical_barrier_to_nonradiative_capture_eV": 1.44, "emission_peak_if_radiative_eV": 1.12, "emission_width_at_300_K_eV": 0.26}, "further_charges_may_be_stable": true}, "bader_charges": {"method": "Bader's partition of r²SCAN+rVV10's density in our DFT code, on VASP's structures and spins, in units of e. They are usually much smaller than formal charges.", "by_the_cell's_charge": {"+3": {"guest": 1.27, "nearest_neighbours": [{"element": "Se", "count": 6, "mean_charge": -0.53, "in_the_perfect_crystal": -0.5}]}, "+2": {"guest": 1.13, "nearest_neighbours": [{"element": "Se", "count": 6, "mean_charge": -0.53, "in_the_perfect_crystal": -0.5}]}, "+1": {"guest": 1.02, "nearest_neighbours": [{"element": "Se", "count": 6, "mean_charge": -0.53, "in_the_perfect_crystal": -0.5}]}, "0": {"guest": 0.95, "nearest_neighbours": [{"element": "Se", "count": 6, "mean_charge": -0.52, "in_the_perfect_crystal": -0.5}]}, "−2": {"guest": 0.92, "nearest_neighbours": [{"element": "Ge", "count": 2, "mean_charge": 0.69, "in_the_perfect_crystal": 1.01}, {"element": "Se", "count": 5, "mean_charge": -0.56, "in_the_perfect_crystal": -0.5}]}, "−3": {"guest": 1.05, "nearest_neighbours": [{"element": "Ge", "count": 1, "mean_charge": 0.62, "in_the_perfect_crystal": 1.01}, {"element": "Se", "count": 5, "mean_charge": -0.64, "in_the_perfect_crystal": -0.5}]}}}, "second_code": {"method": "Our DFT code repeated the stable states in r²SCAN+rVV10 as single points on VASP's structures and spins, with its own PAW files and its own energies of the elements. It then searched each for a lower electronic state, with the spin free and the atoms held. The structures, the band edges, any change in a larger supercell and any hydrogen-like estimate are taken from the first calculation, so those aren't checked.", "levels_above_valence_band": {"(+3/+2)": {"VASP_eV": 0.41, "dft_eV": 0.41, "difference_as_percent_of_the_gap": 0.2}, "(+2/+1)": {"VASP_eV": 1.02, "dft_eV": 1.03, "difference_as_percent_of_the_gap": 0.4}, "(+1/0)": {"VASP_eV": 1.34, "dft_eV": 1.35, "difference_as_percent_of_the_gap": 0.7}, "(0/−2)": {"VASP_eV": 1.73, "dft_eV": 1.72, "difference_as_percent_of_the_gap": -0.5}, "(−2/−3)": {"VASP_eV": 1.95, "dft_eV": 1.92, "difference_as_percent_of_the_gap": -1.1}}, "formation_energy_from_the_elements_in_mid_gap": {"VASP_eV": 1.91, "dft_eV": 1.88, "difference_as_percent": -1.7}, "search_by_charge": {"+3": "It found no state more than 0.05 eV lower.", "+2": "It found no state more than 0.05 eV lower.", "+1": "It found no state more than 0.05 eV lower.", "0": "It found no state more than 0.05 eV lower.", "−2": "It found no state more than 0.05 eV lower.", "−3": "It found no state more than 0.05 eV lower."}}, "g0w0": {"method": "Our DFT code ran G₀W₀ from r²SCAN, without spin–orbit coupling, on the host's own cell, with a k-mesh of 4×4×4, and on the defect's closed shells, with the supercell's 48 sites and one k-point. A closed shell's quasiparticle gives the level with the atoms held, and our own code corrects that for the cell's size, taking its charge as a point. VASP's energy of the relaxation that follows is added where an electron leaves, and subtracted where one arrives. A level that takes several electrons at once is the mean of its steps. These levels weren't converged in the cell's size or checked against measurements, and a d or f level can depend strongly on the functional from which G₀W₀ starts.", "host's_gap_eV": 2.7, "levels": {"(+1/0)": {"r²SCAN+rVV10's_level_as_percent_of_HSE06's_gap": 56, "G₀W₀'s_level_above_its_valence_band_eV": 1.45, "as_percent_of_its_gap": 54, "steps": [{"from_charge": 0, "to_charge": 1, "G₀W₀'s_level_with_the_atoms_held_eV": 1.26, "r²SCAN+rVV10's_relaxation_energy_eV": 0.22, "change_in_a_larger_supercell_eV": -0.02}]}, "(0/−2)": {"r²SCAN+rVV10's_level_as_percent_of_HSE06's_gap": 73, "G₀W₀'s_level_above_its_valence_band_eV": 1.93, "as_percent_of_its_gap": 72, "steps": [{"from_charge": 0, "to_charge": -1, "G₀W₀'s_level_with_the_atoms_held_eV": 2.57, "r²SCAN+rVV10's_relaxation_energy_eV": 0.46, "change_in_a_larger_supercell_eV": 0.08}, {"from_charge": -2, "to_charge": -1, "G₀W₀'s_level_with_the_atoms_held_eV": 1.45, "r²SCAN+rVV10's_relaxation_energy_eV": 0.19, "doubt": "Relaxed from its copy nearest the initial structure, the final state lies 0.31 eV higher in this supercell, so the relaxation energy is unsure by at least that difference.", "change_in_a_larger_supercell_eV": 0.04}]}}}}, "HSE06": {"method": {"name": "HSE06 supercell at one k-point, with the atoms relaxed from where r²SCAN+rVV10 left them after a search in PBEsol, and also from where the other hybrid did, and corrected for its size, with r²SCAN+rVV10's changes of energy in a larger supercell of 96 atoms", "program": "Our DFT code, after the semilocal runs in VASP 6.6.1, with our own scripts for the search, the relaxations and the size correction", "known_error": "As it's run here, against 9 measured levels of interstitials (all in Si or Ge), this method was 0.13 eV off on average, or 12% of the gap (28% at worst), where guessing mid-gap is 26% off. Any that it didn't find in the gap (2) count as at its edge. That missed our pass mark, since it lacked over a fifth of the levels. It gave no value for 1 more. As it's run here, against 33 measured levels of 4d and 5d metals on a site (21 in Si or Ge), this method was 0.12 eV off on average, or 10% of the gap (32% at worst), and mostly too high, where guessing mid-gap is 26% off. Any that it didn't find in the gap (6) count as at its edge. That passed our mark. The tests of the method as it's run here weren't blind: the calculation, and our rules for which values count, were refined after results on those cases had been seen, though nothing was fitted to them."}, "values": {"host_band_gap_eV": 2.45, "stable_charges": [3, 2, 1, 0, -2, -3], "transition_levels": [{"charges": "+3/+2", "above_valence_band_eV": 0.43, "below_conduction_band_eV": 2.02}, {"charges": "+2/+1", "above_valence_band_eV": 1.21, "below_conduction_band_eV": 1.24}, {"charges": "+1/0", "above_valence_band_eV": 1.62, "below_conduction_band_eV": 0.83}, {"charges": "0/-2", "above_valence_band_eV": 1.74, "below_conduction_band_eV": 0.7}, {"charges": "-2/-3", "above_valence_band_eV": 1.94, "below_conduction_band_eV": 0.51}], "capture_of_a_carrier": {"charge_before": 2, "captures": "electron", "zero_phonon_line_eV": 1.24, "relaxation_energy_eV": 0.18, "mean_phonon_energy_meV": 21, "huang_rhys_factor": 8.9, "classical_barrier_to_nonradiative_capture_eV": 1.54, "emission_peak_if_radiative_eV": 1.06, "emission_width_at_300_K_eV": 0.23}, "further_charges_may_be_stable": true}}, "DD-RSH-CAM": {"method": {"name": "DD-RSH-CAM supercell at one k-point, with the atoms relaxed from where r²SCAN+rVV10 left them after a search in PBEsol, and corrected for its size, with r²SCAN+rVV10's changes of energy in a larger supercell of 96 atoms", "program": "Our DFT code, after the semilocal runs in VASP 6.6.1, with our own scripts for the search, the relaxations and the size correction", "known_error": "As it's run here, against 9 measured levels of interstitials (all in Si or Ge), this method was 0.23 eV off on average, or 20% of the gap (54% at worst), and mostly too high, where guessing mid-gap is 26% off. Any that it didn't find in the gap (2) count as at its edge. That missed our pass mark, since it lacked over a fifth of the levels. It gave no value for 1 more. As it's run here, against 31 measured levels of 4d and 5d metals on a site (21 in Si or Ge), this method was 0.17 eV off on average, or 13% of the gap (32% at worst), and mostly too high, where guessing mid-gap is 25% off. Any that it didn't find in the gap (6) count as at its edge. That passed our mark. It gave no value for 2 more. The tests of the method as it's run here weren't blind: the calculation, and our rules for which values count, were refined after results on those cases had been seen, though nothing was fitted to them."}, "values": {"host_band_gap_eV": 2.85, "stable_charges": [3, 2, 1, -3], "further_charges_may_be_stable": true, "transition_levels": [{"charges": "+3/+2", "above_valence_band_eV": 0.74, "below_conduction_band_eV": 2.11}, {"charges": "+2/+1", "above_valence_band_eV": 1.55, "below_conduction_band_eV": 1.3}, {"charges": "+1/-3", "above_valence_band_eV": 1.96, "below_conduction_band_eV": 0.89}], "capture_of_a_carrier": {"charge_before": 1, "captures": "hole", "zero_phonon_line_eV": 1.55, "relaxation_energy_eV": 0.21, "mean_phonon_energy_meV": 21, "huang_rhys_factor": 9.9, "classical_barrier_to_nonradiative_capture_eV": 2.14, "emission_peak_if_radiative_eV": 1.34, "emission_width_at_300_K_eV": 0.25}}}}, "agreement": "The functionals r²SCAN+rVV10, HSE06 and DD-RSH-CAM agree that this defect can turn positive (a donor level) or negative (an acceptor level), but not on its charges: in r²SCAN+rVV10 and HSE06 it is stable at a charge of +3, +2, +1, 0, −2 and −3; in DD-RSH-CAM at +3, +2, +1 and −3. A level counts here however deep it is, and needn't dope the crystal. Further charges may be stable in each. Of the levels that can be compared, (+2/+1) differs most: r²SCAN+rVV10, HSE06 and DD-RSH-CAM put it 43%, 49% and 54% of the way up their gaps, and differ by 11% of the gap. These results aren't independent: the hybrids start from r²SCAN+rVV10's structures and spins, or from each other's, and try no other charge, and r²SCAN+rVV10 takes HSE06's band edges. At a charge of −2 their spins differ, with a net moment of 0 μB in r²SCAN+rVV10, 0 μB in HSE06 and 2 μB in DD-RSH-CAM.", "formation_energy_from_the_elements_in_mid_gap": {"about": "The guest comes from its element at 0 K, and any atom that it replaces returns to its own, so no compound limits their chemical potentials. The Fermi level is in the middle of HSE06's gap, and each method has its own lowest charge there. The elements have r²SCAN's structures and magnetic orders in each method, but for weak moments and moves worth under 0.05 eV, and any change that r²SCAN found in a larger supercell is added in each. Unless it's noted otherwise, the r²SCAN and rev-vdW-DF2 values are VASP's, shifted by our DFT code's difference from it on single points in r²SCAN. The HSE06 value comes from the same code and supercells as its levels, with no dispersion forces. The rev-vdW-DF2 value comes from single points in VASP on r²SCAN's structures and spins, at each charge within 0.5 eV of the lowest in r²SCAN. HSE06's and rev-vdW-DF2's formation energies haven't been checked against measurements. The charge in mid-gap is +1 in r²SCAN+rVV10, +1 in HSE06, 0 in rev-vdW-DF2. HSE06's value rests on elemental Mo, and a hybrid is poorly suited to a metal with partly filled d bands.", "r²SCAN+rVV10": {"program": "VASP, shifted towards our DFT code", "charge": 1, "energy_eV": 1.88}, "HSE06": {"program": "our DFT code", "charge": 1, "energy_eV": 1.85, "by_charge_with_fermi_level_at_valence_band_top_eV": {"+3": -1.0, "+2": -0.57, "+1": 0.63, "0": 2.25, "−2": 5.74, "−3": 7.67}}, "rev-vdW-DF2": {"program": "VASP, shifted towards our DFT code", "charge": 0, "energy_eV": 1.25}, "agreement": {"on_the_sign": "they agree", "spread_eV": 0.63, "spread_as_percent_of_the_mean_size": 38}}, "explaining_quantities": {"about": "These are for the first supercell, and the charges that came out stable, except those whose energy is only an estimate. Each functional relaxes from the last one's structure, and stops once it's predicted to gain under 8 meV more (16 in r²SCAN, after its first step), so distances may be a few hundredths of an Å off its own minimum, or still the last one's. One k-point can split bonds that should be equal, by as much as 6% for a soft centre in a narrow gap, and so a splitting of that size doesn't show a real distortion. A guest's move off its site may be false too. Orbitals are Kohn–Sham ones at the supercell's one k-point, which misses the band edges, and count from that functional's own valence-band top with no correction for the cell's charge, so they aren't transition levels. The nearest atoms needn't all be bonded.", "host_band_edges_on_r²SCAN+rVV10's_structure_with_the_mean_potentials_aligned": {"r²SCAN+rVV10": {"valence_band_top_eV": 0.0, "conduction_band_bottom_eV": 1.8}, "HSE06": {"valence_band_top_eV": -0.28, "conduction_band_bottom_eV": 2.09}}, "host_static_permittivity_in_r²SCAN_principal_values": [9.4, 9.4, 10.5], "r²SCAN+rVV10": {"moments_and_shares": "within VASP's atomic spheres", "by_charge": {"+3": {"nearest_atoms_Å": {"Se": [2.58, 2.58, 2.71, 2.72, 2.73, 2.74]}, "largest_move_of_a_host_atom_Å": 0.62, "the_cell's_moment_μB": 3, "moment_on_the_guest_μB": 2.45, "highest_filled_orbital": {"eV": -0.16, "percent_on_the_guest": 4}, "lowest_empty_orbital": {"eV": 1.02, "percent_on_the_guest": 51}}, "+2": {"nearest_atoms_Å": {"Se": [2.58, 2.58, 2.64, 2.64, 2.7, 2.7]}, "largest_move_of_a_host_atom_Å": 0.67, "the_cell's_moment_μB": 2, "moment_on_the_guest_μB": 1.78, "highest_filled_orbital": {"eV": 0.68, "percent_on_the_guest": 55}, "lowest_empty_orbital": {"eV": 1.37, "percent_on_the_guest": 47}}, "+1": {"nearest_atoms_Å": {"Se": [2.49, 2.6, 2.6, 2.62, 2.64, 2.67]}, "largest_move_of_a_host_atom_Å": 0.74, "the_cell's_moment_μB": 1, "moment_on_the_guest_μB": 1.05, "highest_filled_orbital": {"eV": 0.91, "percent_on_the_guest": 55}, "lowest_empty_orbital": {"eV": 1.44, "percent_on_the_guest": 41}}, "0": {"nearest_atoms_Å": {"Se": [2.49, 2.52, 2.58, 2.59, 2.62, 2.63]}, "largest_move_of_a_host_atom_Å": 0.73, "the_cell's_moment_μB": 0, "highest_filled_orbital": {"eV": 0.9, "percent_on_the_guest": 56}, "lowest_empty_orbital": {"eV": 1.84, "percent_on_the_guest": 3}}, "-2": {"is_settled": false, "nearest_atoms_Å": {"Se": [2.45, 2.49, 2.65, 2.71, 2.91], "Ge": [2.48, 2.65]}, "largest_move_of_a_host_atom_Å": 1.37, "the_cell's_moment_μB": 0, "highest_filled_orbital": {"eV": 0.56, "percent_on_the_guest": 57}, "lowest_empty_orbital": {"eV": 1.38, "percent_on_the_guest": 42}}, "-3": {"is_settled": false, "nearest_atoms_Å": {"Se": [2.49, 2.54, 2.63, 2.67, 2.71], "Ge": [2.62]}, "largest_move_of_a_host_atom_Å": 1.23, "the_cell's_moment_μB": 3, "moment_on_the_guest_μB": 2.23, "highest_filled_orbital": {"eV": 0.69, "percent_on_the_guest": 26}, "lowest_empty_orbital": {"eV": 1.47, "percent_on_the_guest": 35}}}}, "HSE06": {"moments_and_shares": "Hirshfeld's and Voronoi's, in our DFT code", "by_charge": {"+3": {"nearest_atoms_Å": {"Se": [2.57, 2.57, 2.71, 2.71, 2.72, 2.72]}, "largest_move_of_a_host_atom_Å": 0.62, "the_cell's_moment_μB": 3, "moment_on_the_guest_μB": 2.51, "highest_filled_orbital": {"eV": -0.2, "percent_on_the_guest": 1}, "lowest_empty_orbital": {"eV": 1.6, "percent_on_the_guest": 37}}, "+2": {"nearest_atoms_Å": {"Se": [2.58, 2.59, 2.65, 2.66, 2.69, 2.69]}, "largest_move_of_a_host_atom_Å": 0.66, "the_cell's_moment_μB": 2, "moment_on_the_guest_μB": 1.75, "highest_filled_orbital": {"eV": 0.77, "percent_on_the_guest": 50}, "lowest_empty_orbital": {"eV": 2.08, "percent_on_the_guest": 32}}, "+1": {"nearest_atoms_Å": {"Se": [2.49, 2.58, 2.61, 2.61, 2.66, 2.67]}, "largest_move_of_a_host_atom_Å": 0.74, "the_cell's_moment_μB": 1, "moment_on_the_guest_μB": 1.02, "highest_filled_orbital": {"eV": 1.11, "percent_on_the_guest": 47}, "lowest_empty_orbital": {"eV": 2.19, "percent_on_the_guest": 23}}, "0": {"nearest_atoms_Å": {"Se": [2.48, 2.51, 2.58, 2.59, 2.61, 2.61]}, "largest_move_of_a_host_atom_Å": 0.75, "the_cell's_moment_μB": 0, "highest_filled_orbital": {"eV": 1.14, "percent_on_the_guest": 47}, "lowest_empty_orbital": {"eV": 2.49, "percent_on_the_guest": 2}}, "-2": {"nearest_atoms_Å": {"Se": [2.45, 2.48, 2.64, 2.68, 2.95], "Ge": [2.47, 2.63]}, "largest_move_of_a_host_atom_Å": 1.4, "the_cell's_moment_μB": 0, "highest_filled_orbital": {"eV": 0.5, "percent_on_the_guest": 44}, "lowest_empty_orbital": {"eV": 2.04, "percent_on_the_guest": 30}}, "-3": {"nearest_atoms_Å": {"Se": [2.48, 2.54, 2.6, 2.67, 2.71], "Ge": [2.61]}, "largest_move_of_a_host_atom_Å": 1.24, "the_cell's_moment_μB": 3, "moment_on_the_guest_μB": 2.28, "highest_filled_orbital": {"eV": 0.72, "percent_on_the_guest": 11}, "lowest_empty_orbital": {"eV": 2.06, "percent_on_the_guest": 22}}}}, "DD-RSH-CAM": {"moments_and_shares": "Hirshfeld's and Voronoi's, in our DFT code", "by_charge": {"+3": {"nearest_atoms_Å": {"Se": [2.58, 2.58, 2.72, 2.73, 2.73, 2.74]}, "largest_move_of_a_host_atom_Å": 0.61, "the_cell's_moment_μB": 3, "moment_on_the_guest_μB": 2.6, "highest_filled_orbital": {"eV": -0.21, "percent_on_the_guest": 0}, "lowest_empty_orbital": {"eV": 2.08, "percent_on_the_guest": 33}}, "+2": {"nearest_atoms_Å": {"Se": [2.58, 2.58, 2.66, 2.67, 2.69, 2.69]}, "largest_move_of_a_host_atom_Å": 0.66, "the_cell's_moment_μB": 2, "moment_on_the_guest_μB": 1.84, "highest_filled_orbital": {"eV": 0.87, "percent_on_the_guest": 50}, "lowest_empty_orbital": {"eV": 2.55, "percent_on_the_guest": 28}}, "+1": {"nearest_atoms_Å": {"Se": [2.5, 2.58, 2.62, 2.63, 2.66, 2.68]}, "largest_move_of_a_host_atom_Å": 0.72, "the_cell's_moment_μB": 1, "moment_on_the_guest_μB": 1.2, "highest_filled_orbital": {"eV": 1.25, "percent_on_the_guest": 47}, "lowest_empty_orbital": {"eV": 2.66, "percent_on_the_guest": 18}}, "-3": {"nearest_atoms_Å": {"Se": [2.48, 2.55, 2.6, 2.67, 2.73], "Ge": [2.62]}, "largest_move_of_a_host_atom_Å": 1.24, "the_cell's_moment_μB": 3, "moment_on_the_guest_μB": 2.41, "highest_filled_orbital": {"eV": 0.75, "percent_on_the_guest": 7}, "lowest_empty_orbital": {"eV": 2.54, "percent_on_the_guest": 19}}}}}, "structure": {"host": {"relaxed_in": "r²SCAN+rVV10", "relaxed_by": "our DFT code", "cell": {"a": 5.793, "c": 9.642}, "sites": [["Ge", "4a", 0, 0, 0], ["Se", "8d", 0.2477, 0.25, 0.125]], "starting_structure": "a calculated one from the Materials Project"}, "defect_in_r²SCAN+rVV10": {"supercell_vectors_Å": [[-11.586, 0.0, 0.0], [0.0, -11.586, 0.0], [-5.793, -5.793, 9.642]], "the_16_nearest_atoms_from_the_guest_by_charge_Å": {"+3": [["Se", 1.72, -1.88, -0.43], ["Se", -1.72, 1.87, -0.46], ["Se", -1.3, -1.36, 1.95], ["Se", 1.28, 1.37, 1.97], ["Se", -1.32, -1.24, -2.05], ["Se", 1.34, 1.24, -2.05], ["Ge", 0.0, -3.21, -1.47], ["Ge", 0.01, 3.21, -1.48], ["Ge", 0.01, 0.02, -3.69], ["Ge", -2.85, -2.98, 0.91], ["Ge", 2.82, 3.0, 0.93], ["Ge", -2.79, 0.1, 3.28], ["Ge", 2.79, -0.09, 3.3], ["Ge", -3.08, 3.13, 1.13], ["Ge", 3.08, -3.13, 1.15], ["Se", 4.31, 1.56, -0.18]], "+2": [["Se", 1.73, -1.85, -0.47], ["Se", -1.75, 1.83, -0.5], ["Se", -1.26, -1.32, 1.91], ["Se", 1.23, 1.34, 1.92], ["Se", -1.3, -1.21, -2.03], ["Se", 1.31, 1.21, -2.02], ["Ge", -0.02, -3.18, -1.48], ["Ge", 0.0, 3.18, -1.48], ["Ge", 0.01, 0.01, -3.73], ["Ge", -2.86, -2.93, 0.93], ["Ge", 2.81, 2.97, 0.95], ["Ge", 2.75, -0.06, 3.27], ["Ge", -2.76, 0.09, 3.26], ["Ge", -3.06, 3.11, 1.09], ["Ge", 3.05, -3.11, 1.12], ["Se", 4.34, 1.55, -0.19]], "+1": [["Se", 1.64, -1.82, -0.44], ["Se", 1.09, 1.35, 1.93], ["Se", -1.79, 1.82, -0.49], ["Se", -1.3, -1.17, -1.95], ["Se", -1.27, -1.37, 1.87], ["Se", 1.31, 1.22, -1.98], ["Ge", -0.03, 3.17, -1.44], ["Ge", -0.03, -3.25, -1.52], ["Ge", -0.04, 0.03, -3.68], ["Ge", 2.73, 2.98, 1.03], ["Ge", 2.68, -0.01, 3.28], ["Ge", -2.86, -3.0, 0.9], ["Ge", -2.8, 0.01, 3.22], ["Ge", 2.96, -3.09, 1.11], ["Ge", -3.04, 3.12, 1.12], ["Se", 4.28, 1.57, -0.11]], "0": [["Se", 1.69, -1.76, -0.49], ["Se", -1.72, 1.78, -0.49], ["Se", 1.11, 1.37, 1.9], ["Se", -1.16, -1.38, 1.86], ["Se", 1.31, 1.21, -1.92], ["Se", -1.3, -1.19, -1.95], ["Ge", -0.03, 3.23, -1.49], ["Ge", 0.01, -3.24, -1.51], ["Ge", 0.0, 0.04, -3.64], ["Ge", -2.8, -2.99, 0.91], ["Ge", 2.73, 3.04, 1.0], ["Ge", 2.71, 0.02, 3.23], ["Ge", -2.76, -0.04, 3.22], ["Ge", 2.94, -3.09, 1.07], ["Ge", -2.97, 3.09, 1.09], ["Se", 4.29, 1.61, -0.11]], "-2, not settled": [["Se", -2.26, 0.52, 0.81], ["Ge", -0.37, -2.17, 1.14], ["Se", 0.82, 0.11, -2.35], ["Ge", 2.14, -1.55, -0.23], ["Se", 0.9, 0.13, 2.49], ["Se", -1.22, -2.06, -1.29], ["Se", 0.97, 2.69, 0.55], ["Ge", -3.3, -1.07, -0.62], ["Se", 1.5, -3.53, 1.01], ["Se", 4.0, -0.12, 0.42], ["Se", -2.0, 2.88, -2.16], ["Ge", -0.48, 1.39, 4.01], ["Ge", 2.4, 1.61, -3.2], ["Ge", -0.68, 4.12, 1.63], ["Se", -1.98, -3.02, 2.67], ["Se", -2.1, 2.88, 3.02]], "-3, not settled": [["Se", 1.91, -0.03, -1.61], ["Se", -1.48, 1.76, -1.09], ["Ge", -0.74, -1.66, -1.89], ["Se", 0.85, -2.28, 1.0], ["Se", -2.02, -0.64, 1.64], ["Se", 1.11, 1.98, 1.49], ["Ge", 2.78, -1.56, -0.03], ["Ge", 2.66, 0.7, 2.82], ["Ge", -3.45, -2.06, 0.29], ["Ge", -0.27, 3.46, -2.17], ["Se", 1.1, -0.62, 4.05], ["Se", -2.23, -3.44, -1.11], ["Se", -1.96, -0.66, -3.74], ["Ge", 2.6, 3.47, 0.19], ["Ge", -3.41, 1.14, 2.63], ["Se", 0.84, -3.25, -2.98]]}}}, "notes": {"on all the methods": ["Charges from +4 to −4 were calculated, in a supercell of 48 atoms whose images lie 11.6 Å apart. There, at one mean-value k-point, away from Γ, VASP relaxed 164 defect structures with PBEsol, and then, with r²SCAN+rVV10, the best at each charge that the defect held. A relaxation stops, often at its first step in the second functional, once it is predicted to gain under 4 meV more in the first or 8 meV in the second (16 after its first step), and that gain is counted. One that runs out of steps may have up to 50 meV left. The size correction (after Kumagai and Oba) uses a static permittivity of 9.4 to 10.5 by axis. Of the structures in PBEsol, 96 began from random places, at charges of +3, +2, +1, 0, −1, −2, −3 and −4, and four of these came to no usable end. Where PBEsol left other forms near the best there, the lowest few were relaxed in r²SCAN+rVV10 too. Last, eleven in PBEsol began from the best structure of a nearby charge, which led to a lower state at a charge of −4. That stage, with its finds carried to nearby charges, lowered the first supercell's own state by 0.73 eV at −2, 0.99 eV at −3 and 0.98 eV at −4. Since the first supercell's size can decide between close structures, one more of them, at a charge of −4, was relaxed in r²SCAN+rVV10 in a larger one too. No clearly lower state came of that.", "The search was cut short on the side of more negative charges, so one that isn't counted may be stable near the conduction band.", "Only its likeliest places and some random ones were calculated, so a lower one may have been missed.", "A guest that takes a host atom's site, and leaves that atom between the others, can count as this defect too, but the search often misses such forms. The values aren't compared with those of the two as separate defects, which may cost less.", "Only the nearest neighbours are listed, so longer bonds may be left out.", "Every value leaves out spin–orbit coupling, which in r²SCAN+rVV10 narrows the host's gap by 0.06 eV (4%).", "The host was relaxed with its symmetry kept. On a coarser k-mesh that both codes took, VASP's gap with the supercell's PAW files differs from our DFT code's in HSE06 by +0.000 eV (+0.0%), and in DD-RSH-CAM by −0.019 eV (−0.7%).", "DD-RSH-CAM's share of exact exchange comes from the electronic permittivity in r²SCAN, and wasn't made self-consistent. Fitted to the screening in the random-phase approximation on r²SCAN's bands, its inverse range is 1.19 Å⁻¹.", "The search can still miss a lower structure. In 91 settled defects of a random sample, twelve further random starting structures at each charge that they held lowered the least energy at some Fermi level by over 0.1 eV in 11, in r²SCAN's first supercell. The median of those falls was 0.4 eV (17% of the gap), and the largest 1.9 eV. Counting unstable charges too, 27 of 424 states fell by over 0.1 eV. This record's values include no such further random structures.", "To scale any error here, 0.1 eV is 4.2% of this crystal's gap in HSE06. The tests and other runs of ours that the methods' notes cite mostly used earlier builds of the programs."], "on r²SCAN+rVV10": ["Aligned by the mean electrostatic potential, HSE06's valence-band top lies 0.28 eV below r²SCAN+rVV10's, and its conduction-band bottom 0.29 eV above r²SCAN+rVV10's, whose gap is 1.80 eV with the supercell's settings. Unless it is said below, a deep level stays put while those edges move, so its depth changes by that edge's shift.", "With r²SCAN+rVV10, VASP also relaxed the states that are stable or nearly so in a larger supercell, of 96 atoms whose images lie 15.1 Å apart, and corrected them likewise. That changed their energies by −0.01 eV at +3, −0.02 eV at +2, −0.04 eV at +1, −0.06 eV at 0, +0.02 eV at −1, +0.05 eV at −2, +0.32 eV at −3 and +0.51 eV at −4. The results include those changes, while the structures and the relaxation that follows a capture are the first cell's. Any other charge takes the change of the nearest one that was repeated. Counting from the valence-band top, the first cell alone gave (+3/+2) at 0.42 eV; (+2/+1) at 1.04 eV; (+1/0) at 1.36 eV; (0/−2) at 1.67 eV; (−2/−3) at 1.68 eV; (−3/−4) at 2.24 eV. A still larger cell might move (−2/−3) by up to as much again, either way.", "The level (0/−2) takes more than one electron at once (negative U), and there the charge −1 lies 0.21 eV higher.", "At a charge of +3, with three unpaired electrons and 86% of the atoms' spin on one Mo, it has 6 Se at 2.58 to 2.74 Å. At a charge of +2, with two unpaired electrons and 83% of the atoms' spin on one Mo, it has 6 Se at 2.58 to 2.70 Å. At a charge of +1, with one unpaired electron and 78% of the atoms' spin on one Mo, it has 6 Se at 2.49 to 2.67 Å, and 3 Se atoms have moved 0.6 to 0.7 Å off their sites. At a charge of 0, it has 6 Se at 2.49 to 2.63 Å, and 2 Se atoms have moved 0.7 Å towards it. At a charge of −2, it has 5 Se at 2.45 to 2.91 Å and 2 Ge at 2.48 to 2.65 Å, and one Se atom has moved 1.4 Å towards it.", "At a charge of −4 it or the atoms near it can rearrange, but the best such structure that was found misses being stable by 0.06 eV where it comes nearest: it has 5 Se at 2.44 to 2.74 Å and 2 Ge at 2.49 to 2.66 Å, and 2 Se atoms have moved 1.2 to 1.3 Å off their sites.", "From its element at 0 K, whatever else that would form, it costs 1.42 eV less.", "At a charge of 0 the defect can capture a hole from the valence-band top, which frees 1.34 eV. The atoms then move, by 3.0 amu^½ Å in mass-weighted distance, and give 0.22 eV to phonons, so the emission peaks at 1.12 eV. Of that relaxation, 0.06 eV is the correction for the cell's size, mostly for the ions' polarisation beyond it. The motion and its forces are only those within the cell. By the forces that set off that motion, the phonons' mean energy is 18 meV, and so the Huang–Rhys factor is 12. That makes the band 0.15 eV wide at half its height in the cold, and 0.26 eV at 300 K. The two states' parabolas cross 1.4 eV up, which is the classical barrier to capture without light. Any error in HSE06's gap passes into these energies. Stiff modes rule the phonons' mean energy, so the Huang–Rhys factor is a lower bound. This isn't the light of a transition within Mo's own d or f shells, which wasn't calculated. In our tests of an earlier version of this method in GaN, emission peaks were 0.15 to 0.9 eV too low, or 4 to 26% of its gap.", "Where Mo has a partly filled d or f shell, its levels are less sure, since r²SCAN misplaces such a shell. The spin isn't settled, since in the first supercell, with two unpaired electrons the charge of −2 lies only about 0.12 eV higher than with none; and with one unpaired electron the charge of −3 lies only about 0.09 eV higher than with three. At a charge of −3 even the tetrahedra far from the defect turn, though they keep their bonds, so the energy there depends more than usual on the cell's size.", "With the Fermi level at the valence-band top, the formation energy is 2.26 eV at a charge of +4. By these runs that charge is never stable, and in a larger cell the defect may not keep it.", "The size correction reaches 2.1 eV in the first supercell, so the energy at a charge of +3 is less sure. Its structure at a charge of −3 isn't described here, and may differ by bonds that are broken or made.", "The chemical potentials rest on energies at 0 K in r²SCAN+rVV10, by our DFT code, of the elements, the host and any competing phases, each relaxed within its symmetry and searched for lower magnetic states in small cells. Those phases were picked from lists of known and predicted crystals by earlier calculations and learned potentials' estimates, so one may have been missed. Unmeasured cells that seem to be only the host with a little of the guest weren't counted."], "on HSE06": ["Our DFT code then relaxed the perfect cell and 14 of the defect's structures in HSE06, on the same lattice but without dispersion forces. The perfect cell's atoms moved by up to 0.02 Å, which gained 0.05 eV, and the defect's structures were given the same moves beforehand. The valence-band top and the gap of 2.44 eV are HSE06's by our DFT code for the crystal's own cell, whose atoms were relaxed likewise, but on a k-mesh and with its symmetry kept. That widened the gap by 0.07 eV.", "At each structure's end our DFT code searched for a lower electronic state, with the net spin free. The atoms were held in that search, so it can miss a state that is lower only once they have moved. For the states that count it found none more than 0.03 eV lower.", "At a charge of −2 the defect was also relaxed from the structure and spin that it has in DD-RSH-CAM, which gave no clearly lower state that it holds tightly. At a charge of −4 the defect was also relaxed from the structure and spin that it has in DD-RSH-CAM, which gave no clearly lower state that it holds tightly.", "With r²SCAN+rVV10, VASP also relaxed the states that are stable or nearly so in a larger supercell, of 96 atoms whose images lie 15.1 Å apart, and corrected them likewise. That changed their energies by −0.01 eV at +3, −0.02 eV at +2, −0.04 eV at +1, −0.06 eV at 0, +0.02 eV at −1, +0.05 eV at −2, +0.32 eV at −3 and +0.51 eV at −4. HSE06 wasn't run in that cell, and its energies at those charges are given the same changes. A still larger cell might move a level by up to as much again, either way. Any other charge takes the change of the nearest one that was repeated.", "As the Fermi level rises through the gap, the defect's charge goes from +3 to +2, then +1, then 0, then −2, then −3. (+3/+2) lies 0.43 eV above the valence-band top and 2.02 eV below the conduction-band bottom. (+2/+1) lies 1.21 eV above the valence-band top and 1.24 eV below the conduction-band bottom. (+1/0) lies 1.62 eV above the valence-band top and 0.83 eV below the conduction-band bottom. (0/−2) lies 1.74 eV above the valence-band top and 0.70 eV below the conduction-band bottom. It takes more than one electron at once (negative U), and there the charge −1 lies 0.25 eV higher. (−2/−3) lies 1.94 eV above the valence-band top and 0.51 eV below the conduction-band bottom.", "Counting from the valence-band top, the study from r²SCAN+rVV10's energies, in HSE06's gap of 2.38 eV on r²SCAN's structure, has (+3/+2) at 0.41 eV; (+2/+1) at 1.02 eV; (+1/0) at 1.34 eV; (0/−2) at 1.73 eV; (−2/−3) at 1.95 eV.", "At a charge of +3, with three unpaired electrons and 83% of the atoms' spin on one Mo, it has 6 Se at 2.57 to 2.72 Å. At a charge of +2, with two unpaired electrons and 81% of the atoms' spin on one Mo, it has 6 Se at 2.58 to 2.69 Å. At a charge of +1, with one unpaired electron and 77% of the atoms' spin on one Mo, it has 6 Se at 2.49 to 2.67 Å, and 2 Se atoms have moved 0.6 to 0.7 Å towards it. At a charge of 0, it has 6 Se at 2.48 to 2.61 Å, and 2 Se atoms have moved 0.7 Å towards it. At a charge of −2, it has 5 Se at 2.45 to 2.95 Å and 2 Ge at 2.47 to 2.63 Å, and one Se atom has moved 1.4 Å towards it.", "At a charge of −4 it can rearrange, but the best such structure that was found misses being stable by 0.16 eV where it comes nearest: it has 5 Se at 2.44 to 2.70 Å and 2 Ge at 2.48 to 2.63 Å, and 2 Se atoms have moved 1.2 to 1.3 Å off their sites.", "The defect's own relaxation in HSE06 gained 0.05 eV at +4, 0.03 eV at +3, 0.03 eV at +2, 0.05 eV at +1, 0.05 eV at 0, 0.06 eV at −1, 0.04 eV at −2, 0.04 eV at −3 and 0.04 eV at −4.", "At a charge of +2 the defect can capture an electron from the conduction-band bottom, which frees 1.24 eV. The atoms then move, by 3.4 amu^½ Å in mass-weighted distance, and give 0.18 eV to phonons, so the emission peaks at 1.06 eV. Of that relaxation, 0.07 eV is the correction for the cell's size, mostly for the ions' polarisation beyond it. The motion and its forces are only those within the cell. By the forces that set off that motion, the phonons' mean energy is 21 meV, and so the Huang–Rhys factor is 8.9. That makes the band 0.14 eV wide at half its height in the cold, and 0.23 eV at 300 K. The two states' parabolas cross 1.5 eV up, which is the classical barrier to capture without light. Any error in HSE06's gap passes into these energies. Stiff modes rule the phonons' mean energy, so the Huang–Rhys factor is a lower bound. This isn't the light of a transition within Mo's own d or f shells, which wasn't calculated. This hybrid's light, as it's calculated here, wasn't checked against measurement.", "Where Mo has a partly filled d or f shell, its levels are less sure, since its starting structures and spins come from semilocal functionals, and a hybrid too can misplace such a shell.", "HSE06 often makes so wide a gap too narrow, by a few tenths of an eV or, in the widest, by over 2 eV, so levels may lie further from one edge or both than is given, and one just inside the true gap may be missed."], "on DD-RSH-CAM": ["Our DFT code then relaxed the perfect cell and twelve of the defect's structures in DD-RSH-CAM, on the same lattice but without dispersion forces. The perfect cell's atoms moved by up to 0.02 Å, which gained 0.07 eV, and the defect's structures were given the same moves beforehand. The valence-band top and the gap of 2.85 eV are DD-RSH-CAM's by our DFT code for the crystal's own cell, whose atoms were relaxed likewise, but on a k-mesh and with its symmetry kept. That widened the gap by 0.09 eV. DD-RSH-CAM's share of exact exchange falls from 100% at short range to 14% at long range, which is the inverse of the crystal's electronic permittivity, and is half way between at 0.4 Å.", "At each structure's end our DFT code searched for a lower electronic state, with the net spin free. The atoms were held in that search, so it can miss a state that is lower only once they have moved. For the states that count it found none more than 0.03 eV lower.", "With r²SCAN+rVV10, VASP also relaxed the states that are stable or nearly so in a larger supercell, of 96 atoms whose images lie 15.1 Å apart, and corrected them likewise. That changed their energies by −0.01 eV at +3, −0.02 eV at +2, −0.04 eV at +1, −0.06 eV at 0, +0.02 eV at −1, +0.05 eV at −2, +0.32 eV at −3 and +0.51 eV at −4. DD-RSH-CAM wasn't run in that cell, and its energies at those charges are given the same changes. A still larger cell might move a level by up to as much again, either way. Any other charge takes the change of the nearest one that was repeated.", "As the Fermi level rises through the gap, the defect's charge goes from +3 to +2, then +1, then −3. (+3/+2) lies 0.74 eV above the valence-band top and 2.11 eV below the conduction-band bottom. (+2/+1) lies 1.55 eV above the valence-band top and 1.30 eV below the conduction-band bottom. (+1/−3) lies 1.96 eV above the valence-band top and 0.89 eV below the conduction-band bottom. It takes more than one electron at once (negative U), and there the charge 0 lies 0.03 eV higher, −1 lies 0.21 eV higher and −2 lies 0.03 eV higher.", "Counting from the valence-band top, the study from r²SCAN+rVV10's energies, in HSE06's gap of 2.4 eV, has (+3/+2) at 0.41 eV; (+2/+1) at 1.02 eV; (+1/0) at 1.34 eV; (0/−2) at 1.73 eV; (−2/−3) at 1.95 eV. That puts (+3/+2) 1.97 eV, (+2/+1) 1.35 eV, (+1/0) 1.04 eV, (0/−2) 0.65 eV and (−2/−3) 0.43 eV below HSE06's conduction-band bottom.", "At a charge of +3, with three unpaired electrons and 85% of the atoms' spin on one Mo, it has 6 Se at 2.58 to 2.74 Å. At a charge of +2, with two unpaired electrons and 83% of the atoms' spin on one Mo, it has 6 Se at 2.58 to 2.69 Å. At a charge of +1, with one unpaired electron and 77% of the atoms' spin on one Mo, it has 6 Se at 2.50 to 2.68 Å, and 2 Se atoms have moved 0.6 to 0.7 Å towards it. At a charge of −3, with three unpaired electrons and 79% of the atoms' spin on one Mo, it has 5 Se at 2.48 to 2.73 Å and 1 Ge at 2.62 Å, and 2 Se atoms have moved 1.1 to 1.2 Å off their sites.", "The defect's own relaxation in DD-RSH-CAM gained 0.07 eV at +4, 0.02 eV at +3, 0.03 eV at +2, 0.06 eV at +1, 0.06 eV at 0, 0.08 eV at −1, 0.04 eV at −2, 0.04 eV at −3 and 0.03 eV at −4.", "At a charge of +1 the defect can capture a hole from the valence-band top, which frees 1.55 eV. The atoms then move, by 3.2 amu^½ Å in mass-weighted distance, and give 0.21 eV to phonons, so the emission peaks at 1.34 eV. Of that relaxation, 0.07 eV is the correction for the cell's size, mostly for the ions' polarisation beyond it. The motion and its forces are only those within the cell. By the forces that set off that motion, the phonons' mean energy is 21 meV, and so the Huang–Rhys factor is 9.9. That makes the band 0.16 eV wide at half its height in the cold, and 0.25 eV at 300 K. The two states' parabolas cross 2.1 eV up, which is the classical barrier to capture without light. Any error in DD-RSH-CAM's gap passes into these energies. Stiff modes rule the phonons' mean energy, so the Huang–Rhys factor is a lower bound. This isn't the light of a transition within Mo's own d or f shells, which wasn't calculated. This hybrid's light, as it's calculated here, wasn't checked against measurement.", "Where Mo has a partly filled d or f shell, its levels are less sure, since its starting structures and spins come from semilocal functionals, and a hybrid too can misplace such a shell."]}, "run_times": ["HSE06 single point, with a search for lower states, in our DFT code, 2 runs (48 to 49 atoms): 146 to 566 s each on 8 vCPUs (AMD EPYC).", "HSE06 relaxation, with a search for lower states, in our DFT code, 15 runs (48 to 49 atoms): 101 to 5,868 s each on 8 vCPUs (AMD EPYC, Intel Xeon).", "HSE06 band edges of the host in our DFT code (6 atoms): 10 s on 16 vCPUs (AMD EPYC).", "HSE06 relaxation of the host's own cell in our DFT code (6 atoms): 11 s on 8 vCPUs (AMD EPYC).", "HSE06 band edges of the host in our DFT code (6 atoms): 81 s on 8 vCPUs (Intel Xeon).", "DD-RSH-CAM single point, with a search for lower states, in our DFT code, 2 runs (48 to 49 atoms): 196 to 442 s each on 8 vCPUs (AMD EPYC).", "DD-RSH-CAM relaxation, with a search for lower states, in our DFT code, 13 runs (48 to 49 atoms): 168 to 2,558 s each on 8 vCPUs (AMD EPYC, Intel Xeon).", "DD-RSH-CAM band edges of the host in our DFT code (6 atoms): 13 s on 16 vCPUs (AMD EPYC).", "DD-RSH-CAM relaxation of the host's own cell in our DFT code (6 atoms): 17 s on 8 vCPUs (AMD EPYC).", "DD-RSH-CAM band edges of the host in our DFT code (6 atoms): 32 s on 8 vCPUs (Intel Xeon).", "HSE06 single point of a reference in our DFT code (1 atoms): 11 s on 8 vCPUs (AMD EPYC).", "r²SCAN+rVV10 single point, with a search for lower states, in our DFT code, 7 runs (48 to 49 atoms): 47 to 338 s each on 8 vCPUs (AMD EPYC, Intel Xeon).", "r²SCAN+rVV10 single point of a reference in our DFT code (1 atoms): 4 s on 8 vCPUs (AMD EPYC).", "G₀W₀ of the host in our DFT code (6 atoms): 13 s on 16 vCPUs (AMD EPYC).", "G₀W₀ of a doped supercell in our DFT code, 2 runs (49 atoms): 77 to 81 s each on 16 vCPUs (Intel Xeon)."]}